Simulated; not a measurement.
{"formula": "Zr2Cr4Si5", "space_group": "Ibam", "property": "orbital make-up of the electronic states", "method": {"name": "r²SCAN, with Löwdin's projections of the states", "program": "our DFT code", "known_error": "In our tests on 61 crystals, our DFT code and VASP agreed within 0.05 eV on a centre and 1 point on a share nine times in ten, but another choice of orbitals often changes a share by 10 to 60% of itself, and typically moves a centre by 0.1 eV, or by 0.3 for an early metal's d and 0.7 for a metal's p."}, "notes": ["Our DFT code projects the states on free atoms' orbitals, made orthogonal by Löwdin's method, and our own script averages over energy, so counts and shares are approximate.", "A shell's centre is the mean energy of the middle 80% of its filled states, over all its element's atoms, and its marks are the means around their 10% and 90% points. Its count includes its share of the bonds, so a formally empty shell has one too.", "Energies are from the Fermi level, and states are counted down to −17 eV. A shell may have gaps between its marks, so its centre is a mean and needn't be a level. Weight in a distant band can pull a mark far out, and the centre too.", "Densities of states are of both spins, and are converged to about 5%, except beside narrow peaks and in dips. Those at the Fermi level are averaged over about 0.1 eV, so beside a steep edge they take in its tail.", "The rest of the states lies in shells that aren't named, such as most elements' outer s, or in no orbital, as between the atoms. Most metals' empty p shells aren't projected on, so their neighbours' counts and shares take in part of that weight.", "The remaining notes are on the crystal's structure and ground state.", "r²SCAN puts the magnetic metals Cr, Fe and Co too low in energy beside many of their compounds, so one that has been made can seem unstable, most of all where that element is among its competing phases.", "r²SCAN can give a metal moments that are too large, or that the real one lacks, and can choose the wrong order."], "caution": "The crystal's structure or ground state is in some doubt; see the notes after the results.", "values": {"filled_shells": {"Zr 4d": {"electrons_per_atom": 3.3, "centre_eV": -2.86, "lower_mark_eV": -7.1, "upper_mark_eV": -0.7}, "Cr 3d": {"electrons_per_atom": 5.3, "centre_eV": -2.24, "lower_mark_eV": -4.9, "upper_mark_eV": -0.6}, "Si 3p": {"electrons_per_atom": 2.9, "centre_eV": -4.0, "lower_mark_eV": -7.8, "upper_mark_eV": -1.8}}, "states_at_the_fermi_level_per_eV_per_atom": 0.47, "mean_states_per_eV_per_atom_in_ranges_from_the_fermi_level": {"−1.5 to 0 eV": 0.6, "−0.3 to 0 eV": 0.41, "0 to 0.3 eV": 0.67, "0 to 1.5 eV": 0.72}, "shares_at_the_fermi_level_percent": {"Cr 3d": 61, "Zr 4d": 23, "Si 3p": 9, "the rest": 6}, "states_at_the_fermi_level_per_eV_per_atom_of_its_element": {"Zr 4d": 0.6, "Cr 3d": 0.79, "Si 3p": 0.098}}, "structure": {"cell": {"a": 7.671, "b": 16.182, "c": 4.983}, "sites": [["Zr", "8j", 0.1226, 0.1416, 0], ["Cr", "8g", 0, 0.3098, 0.25], ["Cr", "8j", 0.2456, 0.4391, 0], ["Si", "4a", 0, 0, 0.25], ["Si", "8j", 0.0744, 0.5633, 0], ["Si", "8j", 0.2062, 0.7882, 0]], "relaxed_in": "r²SCAN", "starting_structure": "a measured one from the Crystallography Open Database"}, "ground_state": {"method": "r²SCAN", "program": "our DFT code", "energy_above_hull_meV_per_atom": 18, "magnetic_order": "antiferromagnetic"}, "notes_on_the_results": {"notes": ["Within 1.5 eV of the Fermi level the density of states, per eV and atom and averaged over about 0.1 eV, is highest (0.82) at +1.00 eV. Within 1.5 eV of the Fermi level it is lowest (0.40) at −0.15 eV.", "The remaining notes are on the crystal's structure and ground state.", "In its magnetic order, a distortion shifts atoms by up to 0.03 Å, which is averaged out in the structure that is given."]}, "run_times": {"this_property": ["Our DFT code, r²SCAN single point with density of states (22 atoms, 200 k-points, 1,400-point k-mesh for the density of states, spin-polarised): 13 min on 16 vCPUs (AMD EPYC)."]}}